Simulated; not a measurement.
{"formula": "La8CoRh3", "space_group": "R-3m", "property": "plasma frequency and Fermi velocity", "method": {"name": "r²SCAN", "program": "The DFT code and BoltzTraP2 26.3.1", "known_error": "In our tests on 28 metals, its plasma frequencies missed the measured ones by 13% in the median and were mostly too high, most of all in the magnets Fe and FeSn, at 1.7 and 2.6 times the measured."}, "notes": ["BoltzTraP2 interpolated the bands from 3281 irreducible k-points. The sums over the Fermi surface are at 300 K, without spin–orbit coupling. The plasma frequency is Drude's, unscreened. All electrons are taken to have one mean free path λ, which isn't calculated. Correlations that make electrons heavier are left out.", "These are the figures of the magnetic order that is given, and can change much with that order.", "The remaining notes are on the crystal's structure and ground state.", "r²SCAN puts the magnetic metals Cr, Fe and Co too low in energy beside many of their compounds, so one that has been made can seem unstable, most of all where that element is among its competing phases."], "caution": "The crystal's structure or ground state is in some doubt; see the notes after the results.", "structure": {"cell": {"a": 8.455, "c": 18.366}, "sites": [["La", "6c", 0, 0, 0.2533], ["La", "18h", 0.1618, 0.8382, 0.0801], ["Co", "3a", 0, 0, 0], ["Rh", "9e", 0.5, 0, 0]], "relaxed_in": "r²SCAN", "starting_structure": "a calculated one from the Alexandria database"}, "values": {"plasma_frequency_eV": 2.88, "rms_fermi_velocity_1e5_m_per_s": 3.36, "resistivity_times_mean_free_path_1e-16_ohm_m2": 21.6, "lowest_plasma_frequency_eV": 2.47, "highest_plasma_frequency_eV": 3.06, "resistivity_times_mean_free_path_along_best_axis_1e-16_ohm_m2": 19.5, "resistivity_times_mean_free_path_along_worst_axis_1e-16_ohm_m2": 27.5, "spin_polarisation_of_current_percent": 1}, "ground_state": {"method": "r²SCAN", "program": "dft", "energy_above_hull_meV_per_atom": 47, "magnetic_order": "ferromagnetic", "kind_of_order_is_decided_in_this_method": false}, "notes_on_the_results": {"notes": ["The plasma frequency is 3.06 eV in the ab plane and 2.47 along c, with a root mean square of 2.88.", "The resistivity times λ is 19.5 × 10⁻¹⁶ Ω m² in the ab plane and 27.5 along c, with a harmonic mean of 21.6.", "The mean plasma frequency is 2.05 eV for the majority spin and 2.03 eV for the minority spin, which add in squares. In these sums the two spins have 0.43 and 0.45 states per eV and atom, with root-mean-square velocities of 3.41 and 3.32 × 10⁵ m/s. With one relaxation time, the current's spin polarisation is 1%, in favour of the majority spin.", "The remaining notes are on the crystal's structure and ground state.", "The magnetic order is undecided, since the lowest states are too close to rank with confidence. DFT often gives a metal weak moments that the real one lacks, so this one's may not be real."]}, "run_times": {"this_property": ["r²SCAN single point with band energies, 18 runs (12 atoms, 7×7×7 k-mesh, spin-polarised): from 2.0 min (bands at 32 k-points) to 3.6 min (bands at 320 k-points) on 16 vCPUs (AMD EPYC), summing to 52 min.", "BoltzTraP2, band interpolation and Boltzmann transport, 5 runs (12 atoms): from 4 s (17 bands, 32 irreducible k-points) to 16 s (17 bands, 1,156 irreducible k-points) on 4 vCPUs (Intel Xeon), summing to 39 s.", "BoltzTraP2, band interpolation and Boltzmann transport (12 atoms, 18 bands, 3,281 irreducible k-points): 46 s on 32 vCPUs (AMD EPYC).", "Together these used 14 vCPU-hours."]}}